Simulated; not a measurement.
{"title": "Cl* → Cl(g), at a surface C atom on otherwise H-covered 4H-SiC(000-1)", "sort": "desorption of a radical", "process": "epitaxy on 4H-SiC from the vapour, or its doping, pretreatment or contamination", "equation": "Cl* → Cl(g)", "surface": "H-covered 4H-SiC(000-1): the face that ends in C. Each dangling bond bears H, except at the reacting site. The site is two neighbouring top atoms (C and C), of which the first bears Cl and the second H. The step takes place at the first of those two atoms. In the equation, * marks a group on the surface.", "series": [{"series": "desorption of a radical, as the reaction changes (crystal: 4H-SiC; face: (000-1); cover of the other sites: H; other atom's group: H; at a surface C atom)", "what_changes": "the reaction", "here": "Cl* → Cl(g)"}, {"series": "desorption of a radical, as the face changes (reaction: Cl* → Cl(g); crystal: 4H-SiC; cover of the other sites: H; other atom's group: H)", "what_changes": "the face", "here": "(000-1), at a surface C atom"}], "method": {"slab": "The slab has 8 atomic layers, and was built at the bulk's r²SCAN+rVV10 lattice constants. Its lowest two layers are held, as is the underside's ending of H. The top's reconstruction and cover were chosen, and weren't tested against others. For this record DFT relaxed all but the 36 held atoms of the slab's 120 (Si₄₈C₄₈H₂₃Cl), in a periodic cell of 10.65 by 10.65 Å at 120° (0.98 nm²) that is 25 Å high.", "dft": "Plane-wave PAW DFT in our DFT code, with a cutoff of 510 eV (around which the plane waves fade out), a 2×2 mesh of k-points shifted from Γ by 0.5 and 0.5 of a step, Gaussian smearing of 0.02 eV and a dipole correction. Each gas is one molecule in a box, at the same cutoff. Structures were converged on r²SCAN+rVV10's own forces, to 0.03 eV/Å unless a doubt says otherwise, by our optimiser, in which a learned potential only chooses the next point. Each energy is then a single point with a search for lower electronic states, magnetic ones included. The values in HSE06-D3(BJ), rev-vdW-DF2, RPBE and ωB97M-V are such single points on r²SCAN+rVV10's structures, and not those methods' own minima or saddles. RPBE has no dispersion term, so can put a state that dispersion binds, as it does a large adsorbed molecule, far too high.", "search": "Where a state's sites or forms were searched, that was done with the potential PET-MAD (PET-MAD-S 1.6, learned from r²SCAN without spin), with D3(BJ) added. DFT relaxed the lowest few, and its lowest is given, passing over any that were seen to have split or swapped atoms. A lower form may exist."}, "known_errors": ["Too few measurements were found to check this sort of step. Against the measured barrier to methyl's desorption from GaAs(001), whose face and coverage needn't be ours, r²SCAN+rVV10 was 0.37 eV too low (19% of its size). On the same structures the error was 0.26 eV (13%) in HSE06-D3(BJ), 0.36 eV (18%) in rev-vdW-DF2, 0.74 eV (38%) in RPBE.", "On our structures, mostly of non-metals, VASP's single points repeated 133 of r²SCAN+rVV10's barriers to 0.008 eV on average (1% of their mean size), and 159 reaction energies to 0.012 eV (1%). A finer k-mesh moved such values by under 0.01 eV on average (under 1%), and by 0.17 eV at most.", "Energies are electronic ones, extrapolated to no smearing, with no zero-point, thermal or entropy terms and no spin–orbit coupling. They hold for this slab and coverage, and the slab's size wasn't varied for this case."], "values": [{"quantity": "desorption energy", "definition": "The energy that it takes to break the C–Cl bond and carry the radical to the gas, with the surface relaxed before and after. No path between the two was calculated.", "eV": {"r²SCAN+rVV10": 3.66, "HSE06-D3(BJ)": 3.78, "rev-vdW-DF2": 3.79, "RPBE": 3.22, "ωB97M-V": 3.91}, "agreement": "The slab's 4 methods with dispersion agree on the sign, and span 0.25 eV, or 7% of r²SCAN+rVV10's value. RPBE, without dispersion, has the same sign as r²SCAN+rVV10."}], "states": {"about": "All of these are r²SCAN+rVV10's, unless a key names another method. An atom's number is its place in the cell, and a bonded neighbour is any atom within about 1.3 times the sum of the covalent radii, which at a saddle can be a mere contact. Atoms' moments are Hirshfeld's. A slab's gap and edges are those of the whole thin slab at its k-points, surface states and underside included, so they aren't the material's own. Those points omit Γ, so they can overstate even the slab's gap, and serve only to compare states. The dipole is the whole cell's, and is positive where its positive end is on top.", "each": [{"state": "the surface before", "formula": "Si₄₈C₄₈H₂₃Cl", "forms_relaxed_by_dft": 2, "bonded_neighbours_Å": {"C6": "Cl120 1.84, Si20 1.89, Si17 1.89, Si16 1.89", "Cl120": "C6 1.84"}, "bader_charges_e": {"C6": -1.93, "Cl120": -0.34}, "gap_eV": {"r²SCAN+rVV10": 3.16, "HSE06-D3(BJ)": 3.76}, "band_edges_from_the_vacuum_eV": {"r²SCAN+rVV10": {"highest_filled": -4.65, "lowest_empty": -1.48}, "HSE06-D3(BJ)": {"highest_filled": -5.02, "lowest_empty": -1.27}}, "dipole_e_Å": 0.86, "positions_Å": "C6 3.55 3.07 15.62; Si16 4.45 1.52 15.04; Si17 1.75 3.07 15.04; Si20 4.45 4.63 15.04; Cl120 3.55 3.07 17.46"}, {"state": "the surface after", "formula": "Si₄₈C₄₈H₂₃", "forms_relaxed_by_dft": 2, "bonded_neighbours_Å": {"C6": "Si16 1.84, Si17 1.84, Si20 1.84"}, "bader_charges_e": {"C6": -2.32}, "moments_muB": {"cell": 1.0, "C6": 0.59}, "gap_eV": {"r²SCAN+rVV10": 1.29, "HSE06-D3(BJ)": 1.94}, "band_edges_from_the_vacuum_eV": {"r²SCAN+rVV10": {"highest_filled": -4.27, "lowest_empty": -2.98}, "HSE06-D3(BJ)": {"highest_filled": -4.63, "lowest_empty": -2.7}}, "dipole_e_Å": 1.06, "positions_Å": "C6 3.55 3.08 15.49; Si16 4.44 1.53 15.05; Si17 1.76 3.07 15.05; Si20 4.44 4.62 15.05"}, {"state": "Cl in the gas", "formula": "Cl", "bonded_neighbours_Å": {"Cl1": "none"}, "bader_charges_e": {"Cl1": 0.0}, "moments_muB": {"molecule": 1.0, "Cl1": 1.0}}]}, "run_times": ["relaxations with the learned potential PET-MAD and D3(BJ), 2 runs (119 to 120 atoms): 26 to 30 s each on 8 vCPUs (Intel Xeon).", "r²SCAN+rVV10 relaxation in our DFT code, with the learned potential PET-MAD choosing the steps, 4 runs (119 to 120 atoms): 29 to 180 s each on 16 vCPUs (AMD EPYC, Intel Xeon).", "r²SCAN+rVV10 single point in our DFT code, with a search for lower electronic states, 4 runs (119 to 120 atoms): 76 to 128 s each on 16 vCPUs (AMD EPYC, Intel Xeon).", "rev-vdW-DF2 single point in our DFT code, with a search for lower electronic states, 2 runs (119 to 120 atoms): 53 to 118 s each on 16 vCPUs (AMD EPYC, Intel Xeon).", "RPBE single point in our DFT code, with a search for lower electronic states, 2 runs (119 to 120 atoms): 49 to 50 s each on 16 vCPUs (AMD EPYC, Intel Xeon).", "HSE06-D3(BJ) single point in our DFT code, with a search for lower electronic states (120 atoms): 16 s on one H100.", "ωB97M-V single point in our DFT code, with a search for lower electronic states (120 atoms): 46 s on one H100.", "HSE06-D3(BJ) single point in our DFT code, with a search for lower electronic states (119 atoms): 13 s on one H200.", "ωB97M-V single point in our DFT code, with a search for lower electronic states (119 atoms): 35 s on one H200.", "r²SCAN+rVV10 relaxation of a molecule in our DFT code, with the learned potential PET-MAD choosing the steps (1 atoms): 79 s on 8 vCPUs (AMD EPYC).", "r²SCAN+rVV10 single point of a molecule in our DFT code, with a search for lower electronic states (1 atoms): 112 s on 8 vCPUs (AMD EPYC).", "rev-vdW-DF2 single point of a molecule in our DFT code, with a search for lower electronic states (1 atoms): 89 s on 8 vCPUs (AMD EPYC).", "RPBE single point of a molecule in our DFT code, with a search for lower electronic states (1 atoms): 29 s on 8 vCPUs (AMD EPYC).", "HSE06-D3(BJ) single point of a molecule in our DFT code, with a search for lower electronic states (1 atoms): 28 s on 8 vCPUs (AMD EPYC).", "ωB97M-V single point of a molecule in our DFT code, with a search for lower electronic states (1 atoms): 81 s on 8 vCPUs (AMD EPYC)."]}